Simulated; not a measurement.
{"formula": "CuAuSe4", "space_group": "P2_1/m", "property": "point defect", "of": {"defect": "N on Se's site", "site": ["Se", "2e", 0.5676, 0.25, 0.632]}, "method": {"name": "HSE06 supercell at one k-point, with the atoms held where r²SCAN left them after a search in PBEsol, and corrected for its size", "program": "VASP 6.6.1, with our DFT code for the band gap and the permittivities, and pydefect 0.10.1 for the correction"}, "notes": ["The remaining notes are on the crystal's structure and ground state.", "r²SCAN puts Cu's and Ag's filled d levels too high, so such a compound's gap is typically 0.6 to 1.1 eV too narrow, and can close."], "caution": "Some of these results are doubtful; see the notes after them.", "values": {"host_band_gap_eV": 0.48, "stable_charges": [0], "further_charges_may_be_stable": true, "transition_levels": []}, "structure": {"cell": {"a": 4.488, "b": 7.453, "c": 8.124, "beta": 93.62}, "sites": [["Cu", "2e", 0.4605, 0.25, 0.3385], ["Au", "2a", 0, 0, 0], ["Se", "2e", 0.5676, 0.25, 0.632], ["Se", "2e", 0.6541, 0.25, 0.0675], ["Se", "4f", 0.1038, 0.4995, 0.3054]], "relaxed_in": "r²SCAN", "starting_structure": "a measured one from the Crystallography Open Database"}, "ground_state": {"method": "r²SCAN", "program": "our DFT code", "energy_above_hull_meV_per_atom": 0, "magnetic_order": "none"}, "notes_on_the_results": {"notes": ["Charges from +1 to −1 were calculated, in a supercell of 48 atoms whose images lie 11.0 Å apart. There, at one mean-value k-point, away from Γ, VASP relaxed eleven defect structures with PBEsol, and then, with r²SCAN, the best at each charge that the defect held. A relaxation stops, often at its first step in the second functional, once it is predicted to gain under 4 meV more in the first or 8 meV in the second, and that gain is counted. One that runs out of steps may have up to 50 meV left. The size correction (after Kumagai and Oba) uses a static permittivity of 12 to 22 by axis. Of three sites it is on the one that is lowest at a charge of −1, by 0.34 and 0.73 eV in PBEsol. Its other charges were started only there, and on another site its levels may differ.", "VASP then ran HSE06 on three of the defect's structures and on the perfect cell, with the atoms held. Those are the states that were stable in r²SCAN or might become so, and the hybrid hasn't tested any other charge. The valence-band top is the perfect cell's highest level, moved by r²SCAN's step from its k-point to the true top, and the gap of 0.5 eV is HSE06's by our DFT code. These values leave out spin–orbit coupling, which widens the ground state's gap by 0.02 eV.", "The defect is neutral at every Fermi level, with no level found in the gap. No positive state was found to be stable in the gap (though the crossing (+1/0) lies only 0.13 eV inside the valence band). No negative state was found to be stable in the gap (though the crossing (0/−1) lies only 0.01 eV inside the conduction band).", "Counting from the valence-band top, the study from r²SCAN's energies, in the same gap, has (0/−1) at 0.11 eV.", "At a charge of 0, with one unpaired electron and 48% of the atoms' spin on one N, it has 2 Se at 1.87 Å and 1 Cu at 1.97 Å, where Se had 1 Cu at 2.40 Å and 2 Se at 2.41 Å, and lies 0.6 Å off the site.", "At a charge of +1, HSE06 leaves a force of 1.0 eV/Å, net of any in the perfect cell, on an atom of a localised state that misses being stable by 0.13 eV, so that state might gain up to some tenths of an eV by relaxing.", "By a count of its electrons this N is a single acceptor, with a closed shell at a charge of −1. That misses being stable by no more than this method can err, so it may well be stable. In our runs such a defect very seldom keeps an odd electron at every Fermi level, so another stable charge and its level may well have been missed. Only the nearest neighbours are listed, so longer bonds may be left out."], "on_the_method": {"known_error": "Only two deep acceptors' levels were checked, which were 0.06 and 0.13 eV deeper than measured."}}, "run_times": {"this_property": ["Our DFT code, r²SCAN single point (12 atoms, 45 k-points): 13 s on 4 vCPUs (Intel Xeon).", "Our DFT code, HSE06 single point with band energies (12 atoms, 54 k-points, bands at 8 k-points): 5.4 min on 16 vCPUs (Intel Xeon).", "Our DFT code, HSE06 single point (12 atoms, 54 k-points): 2.1 min on 16 vCPUs (Intel Xeon).", "Our DFT code, r²SCAN single point with band energies (12 atoms, 72 k-points, bands at 4 k-points): 19 s on 4 vCPUs (Intel Xeon).", "Our DFT code, r²SCAN DFPT Γ-point phonons, permittivity and Born charges with their ground state (12 atoms, 160 k-points, further k-points of its own for the field's response): 6.1 min on 16 vCPUs (AMD EPYC).", "pydefect, finite-size charge corrections, 12 runs: 2 to 4 s each on 4 vCPUs, summing to 34 s.", "Its runs, timed or not, include those on the perfect crystal, and the semilocal search for the defect's structures."]}}